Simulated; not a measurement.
{"formula": "FeZr6Cl15", "space_group": "Im-3m", "property": "magnetic ground state among collinear orders", "method": {"name": "r²SCAN+rVV10", "program": "dft", "known_error": "On insulators without a U in our tests, it told rightly whether a magnet has a net moment or is an antiferromagnet in 124 of 135, missed measured ordered moments by 0.4 μB on average, and gave an order to 9 of 22 that really have none. Its competing phases and elements may have used one too. Put on one zero, their energies agreed within 0.13 meV per atom in nine of ten, but about one magnetic run in fifty ended in another state."}, "notes": ["The moments are spins alone, and a site's is that within a sphere whose radius is about 0.4 of its atom's shortest bond.", "r²SCAN puts the magnetic metals Cr, Fe and Co too low in energy beside many of their compounds, so this crystal's energy above the hull may be too high."], "caution": "Some of these results are doubtful; see the notes after them.", "values": {"magnetic_order": "ferromagnetic", "kind_of_order_is_decided_in_this_method": false, "net_moment_μB_per_formula_unit": 1.0, "magnetisation_T": 0.022, "site_moments_μB": {"Fe": -0.21, "Zr": 0.08}, "list_of_orders_from_another_structure_or_filling": [{"order": "spins opposed in half of the Fe–Fe pairs at 8.81 Å", "energy_meV_per_magnetic_atom": -3.4}, {"order": "spins opposed in all of the Fe–Fe pairs at 8.81 Å", "energy_meV_per_magnetic_atom": -0.3}, {"order": "parallel spins", "energy_meV_per_magnetic_atom": 0}]}, "structure": {"cell": {"a": 10.178}, "sites": [["Fe", "2a", 0, 0, 0], ["Zr", "12e", 0.24, 0, 0], ["Cl", "6b", 0, 0.5, 0.5], ["Cl", "24h", 0, 0.2497, 0.2497]], "relaxed_in": "r²SCAN+rVV10", "starting_structure": "a calculated one from the Materials Project"}, "ground_state": {"method": "r²SCAN+rVV10", "program": "dft", "energy_above_hull_meV_per_atom": 16}, "notes_on_the_results": {"notes": ["By their coarse meshes of k-points, the list's energies can be several meV off.", "The runs in the list of orders had another structure, spin state or filling of the orbitals than the ground state, so their energies don't measure the coupling of its spins.", "The magnetic order is undecided, since the lowest states are too close to rank with confidence. One of them has opposed spins and no net moment, and the values are for another.", "No state is clearly lower than this one, of those found from 33 collinear starts. The list's distances and energies, per Fe, are from rougher runs with fewer k-points, on one structure close to the final one. With the two compared states relaxed and with the full k-points, the best other state lies 3.4 meV per Fe lower. That is so slight that parallel spins are shown by convention. Most of the moment lies outside the spheres of the atoms that count as magnetic, so these energies aren't couplings between those atoms' spins.", "Parallel spins gain 58 meV per Fe on leaving the crystal's symmetry, under which the electrons share a degenerate level's orbitals equally. That comes from filling some of those orbitals rather than others, together with the distortion, and mostly from the filling if the atoms hardly move.", "A distortion to a lower symmetry strains the crystal by up to 1.5% and shifts atoms by up to 0.04 Å, which is averaged out in the structure that is given.", "In r²SCAN+rVV10, a gap as narrow as this crystal's is often half the real one, or less."]}}